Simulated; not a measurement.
{"formula": "Nb14ZnSn", "space_group": "P4/mmm", "property": "plasma frequency and Fermi velocity", "method": {"name": "r²SCAN", "program": "The DFT code and BoltzTraP2 26.3.1", "known_error": "In our tests on 28 metals, its plasma frequencies missed the measured ones by 13% in the median and were mostly too high, most of all in the magnets Fe and FeSn, at 1.7 and 2.6 times the measured."}, "notes": ["BoltzTraP2 interpolated the bands from 484 irreducible k-points. The sums over the Fermi surface are at 300 K, without spin–orbit coupling. The plasma frequency is Drude's, unscreened. All electrons are taken to have one mean free path λ, which isn't calculated. Correlations that make electrons heavier are left out."], "structure": {"cell": {"a": 6.628, "c": 6.576}, "sites": [["Nb", "1a", 0, 0, 0], ["Nb", "1c", 0.5, 0.5, 0], ["Nb", "2e", 0, 0.5, 0.5], ["Nb", "2f", 0, 0.5, 0], ["Nb", "8r", 0.2457, 0.2457, 0.2415], ["Zn", "1b", 0, 0, 0.5], ["Sn", "1d", 0.5, 0.5, 0.5]], "relaxed_in": "r²SCAN", "starting_structure": "a calculated one from the Alexandria database"}, "values": {"plasma_frequency_eV": 4.25, "rms_fermi_velocity_1e5_m_per_s": 3.37, "resistivity_times_mean_free_path_1e-16_ohm_m2": 9.98, "lowest_plasma_frequency_eV": 4.19, "highest_plasma_frequency_eV": 4.37, "resistivity_times_mean_free_path_along_best_axis_1e-16_ohm_m2": 9.57, "resistivity_times_mean_free_path_along_worst_axis_1e-16_ohm_m2": 10.2}, "ground_state": {"method": "r²SCAN", "program": "dft", "energy_above_hull_meV_per_atom": 67, "magnetic_order": "none"}, "notes_on_the_results": {"notes": ["The plasma frequency is 4.19 eV in the ab plane and 4.37 along c, with a root mean square of 4.25. On their own k-mesh, these sums have 1.10 states per eV and atom at the Fermi level.", "The resistivity times λ is 10.2 × 10⁻¹⁶ Ω m² in the ab plane and 9.57 along c, with a harmonic mean of 9.98."]}, "run_times": {"this_property": ["r²SCAN single point with band energies, 7 runs (16 atoms, 150 k-points): from 11 s (bands at 36 k-points) to 30 s (bands at 320 k-points) on 16 vCPUs (AMD EPYC), summing to 2.5 min.", "BoltzTraP2, band interpolation and Boltzmann transport, 4 runs (16 atoms): from 3 s (13 bands, 36 irreducible k-points) to 5 s (13 bands, 484 irreducible k-points) on 4 vCPUs (AMD EPYC), summing to 16 s.", "Together these used 41 vCPU-minutes."]}}